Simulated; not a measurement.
{"formula": "NiScInTe3", "space_group": "Cmcm", "property": "magnetic ground state among collinear orders", "method": {"name": "r²SCAN+rVV10", "program": "dft", "known_error": "On metals of V to Ni other than oxides and halides in our tests, it told rightly whether a magnet has a net moment or is an antiferromagnet in 82 of 96, made strong magnets' net moments 14% too large on average, and gave moments to 13 of 22 that have no magnetic order. Its competing phases and elements may have used any of our builds. Put on one zero, their energies agreed within 0.13 meV per atom in nine of ten, but about one magnetic run in fifty ended in another state."}, "notes": ["The moments are spins alone, and a site's is that within a sphere whose radius is about 0.4 of its atom's shortest bond.", "A label such as Te2 counts that element's sites, in the structure's order.", "The values with spin–orbit coupling rest on a further run, with no atom moved and the spins started along c. All the others leave it out.", "Plain r²SCAN's moments in the antiferromagnetic metals that we tested were about right where the measured ones are large, but 1 to 2 μB too high where those are about 2 μB or less. Plain r²SCAN also gives moments, small or large, to many metals that have no magnetic order."], "caution": "Some of these results are doubtful; see the notes after them.", "values": {"magnetic_order": "antiferromagnetic", "kind_of_order_is_decided_in_this_method": true, "net_moment_μB_per_formula_unit": 0.0, "site_moments_μB": {"Ni": [0.44, -0.44], "Te2": [0.03, -0.03]}, "with_spin_orbit": {"sizes_of_spin_moments_μB": {"Ni": 0.43}}, "without_it_on_the_same_k_points": {"sizes_of_spin_moments_μB": {"Ni": 0.44}}, "list_of_orders": [{"order": "parallel spins", "energy_meV_per_magnetic_atom": 0}, {"order": "spins opposed in none of the Ni–Ni pairs at 3.97 Å, none at 5.32 Å and all at 7.64 Å", "energy_meV_per_magnetic_atom": 0.5}, {"order": "the ground state's order (spins opposed in none of the Ni–Ni pairs at 3.97 Å, half at 5.32 Å and all at 7.64 Å)", "energy_meV_per_magnetic_atom": 0.5}, {"order": "spins opposed in all of the Ni–Ni pairs at 3.97 Å, all at 5.32 Å and half at 7.64 Å", "energy_meV_per_magnetic_atom": 2.9}]}, "structure": {"cell": {"a": 3.971, "b": 14.691, "c": 10.608}, "sites": [["Ni", "4c", 0, 0.4748, 0.25], ["Sc", "4a", 0, 0, 0], ["In", "4c", 0, 0.7565, 0.25], ["Te", "4c", 0, 0.0805, 0.25], ["Te", "8f", 0, 0.3637, 0.0667]], "relaxed_in": "r²SCAN+rVV10", "starting_structure": "a calculated one from the Open Quantum Materials Database"}, "ground_state": {"method": "r²SCAN+rVV10", "program": "dft", "energy_above_hull_meV_per_atom": 114}, "notes_on_the_results": {"notes": ["By their coarse meshes of k-points, the list's energies can be several meV off.", "Spins are parallel out to 3.97 Å, and opposed in half of the Ni–Ni pairs at 5.36 Å and in half at 6.67 Å. DFT often gives a metal weak moments that the real one lacks, so this one's may not be real.", "This is the lowest state found from ten collinear starts. The list's distances and energies, per Ni, are from rougher runs with fewer k-points, on the structure relaxed from parallel spins. With the two compared states relaxed and with the full k-points, this state lies 7.2 meV per Ni below parallel spins. The list leaves out further states, from +5.6 up.", "In its magnetic order, a distortion strains the crystal by up to 0.4% and shifts atoms by up to 0.10 Å, which is averaged out in the structure that is given. Before that averaging, Ni has 4 Te (3 at 2.52 and 1 at 2.56 Å)."]}}